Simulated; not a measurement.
{"formula": "GdP5", "space_group": "P2_1/m", "property": "phonon spectrum", "method": {"name": "harmonic phonons by finite displacements in r²SCAN", "program": "The DFT code for the forces and phonopy 4.13 for the interpolation, with our own scripts for the force constants and sums", "known_error": "In our tests of r²SCAN on magnetic insulators, mostly with a U, the highest optical frequency at Γ, without any longitudinal shift, was typically 1% from the measured one and at worst 35% (17 crystals), and the entropy, which lacks the spins' part, up to 22% too low (4)."}, "notes": ["The force constants are from frozen waves at 8 distinct wavevectors, on a superlattice that is at least 9 Å across.", "On a superlattice under 10 Å across the displacements may be off by 5% or more, since it has few of the long waves on which they rest.", "The sums over the modes are given whether or not the crystal survives to each temperature, and leave out anharmonicity, thermal expansion and the spins' part.", "An instability between the calculated wavevectors could be missed, as could a weak one to a uniform strain.", "The Debye temperature is that of a Debye spectrum with the same mean frequency, and can lie far from the usual one, which rests on the sound waves.", "The dispersion's lines are in the reciprocal axes of the conventional cell, and run from Γ up to the wave that doubles the primitive cell. A point with * is interpolated, which is least sure for the lowest branches, and can make a real mode imaginary. On a superlattice under 10 Å across, a low mode with * can be off by half or more, as one was in our test of HfVGe. Without the LO–TO splitting, its longitudinal modes may be too low at ζ = 0, and any interpolated point is less sure.", "Wavevectors q are in the reciprocal axes of the conventional cell.", "The remaining notes are on the crystal's structure and ground state.", "r²SCAN can choose the wrong magnetic order, or give one to a crystal that really has none."], "caution": "Some of these results are doubtful; see the notes after them.", "structure": {"cell": {"a": 4.987, "b": 9.468, "c": 5.395, "beta": 102.36}, "sites": [["Gd", "2e", 0.0059, 0.25, 0.3493], ["P", "2e", 0.2844, 0.25, 0.898], ["P", "4f", 0.2897, 0.5298, 0.4025], ["P", "4f", 0.3844, 0.5914, 0.0454]], "relaxed_in": "r²SCAN", "starting_structure": "a measured one from the Crystallography Open Database"}, "values": {"has_imaginary_modes": false, "highest_frequency_cm-1": 504, "optical_frequencies_at_gamma_cm-1": [78, 90, 109, 121, 125, 127, 141, 143, 147, 178, 202, 204, 218, 219, 223, 252, 256, 269, 273, 291, 302, 401, 420, 431, 437, 440, 446, 463, 471, 471, 474, 479, 504], "frequencies_at_zone_boundary_cm-1": {"q = (0, 1/2, 0)": [49, 49, 56, 56, 91, 91, 122, 122, 133, 133, 167, 167, 177, 177, 211, 211, 237, 237, 243, 243, 269, 269, 297, 297, 414, 414, 433, 433, 443, 443, 467, 467, 473, 473, 490, 490], "q = (1/2, 0, 0)": [64, 68, 82, 85, 92, 99, 109, 110, 112, 143, 148, 162, 167, 195, 197, 206, 211, 226, 255, 263, 272, 278, 283, 312, 397, 420, 431, 434, 441, 449, 464, 473, 473, 480, 482, 502], "q = (0, 0, 1/2)": [68, 78, 86, 87, 111, 115, 122, 126, 127, 129, 148, 167, 179, 183, 190, 213, 234, 240, 245, 247, 279, 282, 288, 296, 403, 417, 426, 444, 444, 446, 464, 471, 474, 477, 480, 491], "q = (1/2, 0, 1/2)": [70, 76, 79, 83, 91, 98, 109, 119, 143, 145, 155, 156, 183, 192, 192, 223, 227, 241, 250, 257, 263, 284, 287, 293, 404, 417, 428, 441, 441, 449, 466, 469, 473, 478, 480, 488], "q = (1/2, 1/2, 0)": [71, 71, 88, 88, 92, 92, 106, 106, 144, 144, 161, 161, 174, 174, 193, 193, 230, 230, 248, 248, 269, 269, 302, 302, 409, 409, 434, 434, 445, 445, 469, 469, 478, 478, 489, 489], "q = (0, 1/2, 1/2)": [74, 74, 91, 91, 115, 115, 123, 123, 134, 134, 155, 155, 188, 188, 200, 200, 233, 233, 248, 248, 273, 273, 293, 293, 412, 412, 435, 435, 444, 444, 470, 470, 475, 475, 481, 481], "q = (1/2, 1/2, 1/2)": [77, 77, 81, 81, 94, 94, 122, 122, 149, 149, 160, 160, 182, 182, 204, 204, 232, 232, 255, 255, 273, 273, 288, 288, 412, 412, 437, 437, 442, 442, 471, 471, 474, 474, 479, 479]}, "dispersion_cm-1": {"(ζ, 0, 0)": {"ζ = 0": [0, 0, 0, 78, 90, 109, 121, 125, 127, 141, 143, 147, 178, 202, 204, 218, 219, 223, 252, 256, 269, 273, 291, 302, 401, 420, 431, 437, 440, 446, 463, 471, 471, 474, 479, 504], "ζ = 1/4*": [49, 49, 73, 80, 89, 91, 112, 122, 125, 140, 146, 153, 168, 199, 202, 214, 216, 221, 256, 259, 268, 277, 287, 308, 399, 420, 431, 436, 440, 447, 463, 472, 472, 478, 479, 503], "ζ = 1/2": [64, 68, 82, 85, 92, 99, 109, 110, 112, 143, 148, 162, 167, 195, 197, 206, 211, 226, 255, 263, 272, 278, 283, 312, 397, 420, 431, 434, 441, 449, 464, 473, 473, 480, 482, 502]}, "(0, ζ, 0)": {"ζ = 0": [0, 0, 0, 78, 90, 109, 121, 125, 127, 141, 143, 147, 178, 202, 204, 218, 219, 223, 252, 256, 269, 273, 291, 302, 401, 420, 431, 437, 440, 446, 463, 471, 471, 474, 479, 504], "ζ = 1/4*": [25, 29, 53, 71, 77, 112, 119, 124, 126, 139, 146, 161, 176, 194, 208, 212, 225, 232, 249, 253, 269, 271, 293, 301, 405, 419, 432, 436, 441, 445, 465, 469, 472, 474, 482, 500], "ζ = 1/2": [49, 49, 56, 56, 91, 91, 122, 122, 133, 133, 167, 167, 177, 177, 211, 211, 237, 237, 243, 243, 269, 269, 297, 297, 414, 414, 433, 433, 443, 443, 467, 467, 473, 473, 490, 490]}, "(0, 0, ζ)": {"ζ = 0": [0, 0, 0, 78, 90, 109, 121, 125, 127, 141, 143, 147, 178, 202, 204, 218, 219, 223, 252, 256, 269, 273, 291, 302, 401, 420, 431, 437, 440, 446, 463, 471, 471, 474, 479, 504], "ζ = 1/4*": [47, 48, 74, 84, 98, 106, 121, 127, 131, 132, 146, 153, 178, 196, 197, 216, 226, 233, 249, 256, 268, 282, 286, 299, 402, 418, 428, 441, 441, 445, 466, 469, 472, 477, 479, 499], "ζ = 1/2": [68, 78, 86, 87, 111, 115, 122, 126, 127, 129, 148, 167, 179, 183, 190, 213, 234, 240, 245, 247, 279, 282, 288, 296, 403, 417, 426, 444, 444, 446, 464, 471, 474, 477, 480, 491]}}, "density_of_states": {"bin_width_cm-1": 40, "percent_of_modes": [0, 7, 12, 11, 10, 9, 11, 6, 0, 0, 10, 18, 5]}, "mean_frequency_cm-1": 267, "mean_frequency_by_element_cm-1": {"Gd": 105, "P": 300}, "debye_temperature_of_the_mean_frequency_K": 512, "widest_gap_cm-1": 85, "branch_groups": [{"branches": 24, "range_cm-1": [0, 312], "kinetic_energy_percent": {"P": 75, "Gd": 25}}, {"branches": 6, "range_cm-1": [397, 449], "kinetic_energy_percent": {"P": 100}}, {"branches": 6, "range_cm-1": [463, 504], "kinetic_energy_percent": {"P": 100}}], "zero_point_energy_meV_per_atom": 49.7, "vibrational_free_energy_meV_per_atom": {"50 K": 49, "100 K": 47, "200 K": 34, "298 K": 12, "600 K": -94, "1000 K": -292}, "vibrational_entropy_J_per_K_mol_atoms": {"50 K": 2.1, "100 K": 7.3, "200 K": 17.3, "298 K": 25.2, "600 K": 41.1, "1000 K": 53.5}, "isochoric_heat_capacity_J_per_K_mol_atoms": {"50 K": 4.6, "100 K": 10.7, "200 K": 18.1, "298 K": 21.2, "600 K": 23.9, "1000 K": 24.6}, "isochoric_specific_heat_at_298_K_J_per_g_K": 0.408, "mean_on_site_force_constant_N_per_m": {"Gd": 123, "P": 198}, "rms_displacement_along_one_axis_at_298_K_Å": {"Gd": 0.081, "P": 0.086}, "rms_displacement_along_one_axis_at_0_K_Å": {"Gd": 0.035, "P": 0.049}, "rms_displacement_by_axis_at_298_K_Å": {"Gd": {"a": 0.09, "b": 0.077, "c": 0.075}, "P": {"a": 0.089, "b": 0.083, "c": 0.084}}}, "ground_state": {"method": "r²SCAN", "program": "dft", "energy_above_hull_meV_per_atom": 0, "magnetic_order": "antiferromagnetic"}, "notes_on_the_results": {"notes": ["No Born charges could be had, so the LO–TO splitting is left out near Γ, and the top of each band of modes may be too low. So may the highest frequency, and any gap between the bands may be too wide or not be real.", "The zone's boundary is listed only where a wave doubles the cell. The softest mode there has 57% of its kinetic energy on Gd and 43% on P. Gd moves furthest.", "The forces are those of its calculated antiferromagnetic order at 0 K.", "The remaining notes are on the crystal's structure and ground state.", "In r²SCAN, a gap as narrow as this crystal's is often half the real one, or less."]}, "run_times": {"this_property": ["r²SCAN single point, 87 runs (spin-polarised): from 24 s (24 atoms, 128 k-points) to 2.0 min (48 atoms, 64 k-points) on 16 vCPUs (AMD EPYC), summing to 1.9 h.", "PBEsol single point (24 atoms, 20 k-points, spin-polarised): 12 s on 4 vCPUs (AMD EPYC).", "PBEsol single point (24 atoms, 192 k-points, spin-polarised): 17 s on 16 vCPUs (AMD EPYC).", "PBEsol relaxation, 2 runs (24 atoms, spin-polarised): 15 s (84 k-points, 3 steps) and 16 s (45 k-points, 8 steps) on 16 vCPUs (AMD EPYC).", "PBEsol single point with band energies, 3 runs (24 atoms, 192 k-points, spin-polarised): from 25 s (bands at 17 k-points) to 46 s (bands at 175 k-points) on 16 vCPUs (AMD EPYC), summing to 98 s.", "phonopy, phonon spectrum and thermal properties from given force constants (12 atoms): 2 s on 4 vCPUs (AMD EPYC).", "phonopy, phonon density of states from given force constants (12 atoms): 2 s on 4 vCPUs (AMD EPYC).", "phonopy, phonon dispersion from given force constants (12 atoms): 2 s on 4 vCPUs (AMD EPYC).", "Together these used 31 vCPU-hours."]}}